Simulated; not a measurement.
{"formula": "C6H9NO5S", "space_group": "P2_1", "property": "refractive index and optical absorption", "method": {"name": "r²SCAN+rVV10 by independent particles, moved to HSE06's gap, without excitons, local fields, phonons or spin–orbit coupling", "program": "dft", "known_error": "In our tests on three crystals of molecules or rare-gas atoms the refractive index was 6 to 9% too high, partly because their relaxed cells are denser than the measured ones."}, "notes": ["Local fields, which are strong in a molecule or a molecular ion, would lower the index most along its bonds, and can halve the birefringence, though they hardly changed a carbonate's.", "The onsets rest on HSE06's gap, which is too narrow in such crystals, and leave out excitons, which lower a real edge and so take back much of that error, or reverse it. In our two tests, that gap lay 0.3 and 0.4 eV above the measured edge of absorption.", "Coordinates of k are in the reciprocal axes of the conventional cell.", "The remaining notes are on the crystal's structure and ground state.", "In a crystal of molecules, the gap in r²SCAN+rVV10 was typically 35 to 45% narrower than by G₀W₀ in our tests."], "structure": {"cell": {"a": 7.166, "b": 5.679, "c": 9.857, "beta": 99.15}, "sites": [["C", "2a", 0.1607, -0.0158, 0.3602], ["C", "2a", 0.178, 0, 0.5022], ["C", "2a", 0.2293, 0.1648, 0.2871], ["C", "2a", 0.2636, 0.1976, 0.5691], ["C", "2a", 0.3129, 0.3626, 0.3529], ["C", "2a", 0.3299, 0.38, 0.4948], ["H", "2a", 0.0937, 0.8317, 0.3069], ["H", "2a", 0.0848, 0.0743, 0.0967], ["H", "2a", 0.1269, 0.86, 0.5615], ["H", "2a", 0.2076, 1.0201, 0.8103], ["H", "2a", 0.2271, 0.2994, 0.0893], ["H", "2a", 0.3254, 0.3642, 0.7439], ["H", "2a", 0.3193, 0.0299, 0.113], ["H", "2a", 0.3682, 0.5002, 0.294], ["H", "2a", 0.3958, 0.5331, 0.5479], ["O", "2a", 0.1589, 0.5113, 0.9493], ["O", "2a", 0.1503, 0.9081, 0.8708], ["O", "2a", 0.2827, 0.206, 0.7083], ["O", "2a", 0.3742, 0.6352, 0.7941], ["O", "2a", 0.4238, 0.768, 0.0323], ["N", "2a", 0.2161, 0.141, 0.1389], ["S", "2a", 0.288, 0.6939, 0.9147]], "relaxed_in": "r²SCAN+rVV10", "starting_structure": "a measured one from the Crystallography Open Database"}, "values": {"refractive_index_at_long_wavelengths": 1.69, "electronic_permittivity": 2.86, "refractive_index_at_589_nm": 1.72, "refractive_index_at_589_nm_by_polarisation": {"nearly perpendicular to the bc plane": 1.59, "along b": 1.73, "at 3° from c": 1.83}, "birefringence_at_long_wavelengths": 0.214, "birefringence_at_589_nm": 0.238, "abbe_number": 32, "onset_of_direct_absorption_at_1_per_μm_eV": 4.94, "onset_above_band_gap_eV": 0.03, "onset_of_direct_absorption_at_10_per_μm_eV": 5.12, "direct_absorption_at_589_nm_per_μm": 0, "efficiency_of_an_ideal_solar_cell_0.5_μm_thick_by_direct_absorption_percent": 0.0}, "ground_state": {"method": "r²SCAN+rVV10", "program": "dft", "energy_above_hull_meV_per_atom": 155, "magnetic_order": "none"}, "notes_on_the_results": {"notes": ["Every transition is moved up by 0.88 eV, which makes the least direct gap 4.94 eV, as in HSE06. The band gap in HSE06 is 4.90 eV, and without phonons nothing is absorbed between the two.", "The transition across r²SCAN+rVV10's least direct gap, at the zone-boundary point k = (0, 0, 0.5), is weak: its Kane energy 2|p|²/m is 0.17 eV, as a mean over polarisations. The first transition at that point whose mean Kane energy is 1 eV or more lies 0.24 eV higher.", "Some polarisation reaches 1 per μm at 4.94 eV, and at 5.30 eV all of them do, a spread of 0.37 eV. The first polarisation lies along b and the last at 28° from c, 90° apart.", "Up to 12 eV, the mean ε₂, smoothed by 0.1 eV, has peaks of 2.0 at 5.4 eV, 4.2 at 5.9 eV and 3.7 at 6.2 eV.", "The remaining notes are on the crystal's structure and ground state.", "Its volume ends 6% smaller than in the measured structure from which it began. The calculation leaves out thermal and zero-point expansion."]}, "run_times": {"this_property": ["HSE06 single point with band energies (44 atoms, 18 k-points, bands at 7 k-points): 36 s on 16 vCPUs (Intel Xeon).", "r²SCAN+rVV10 single point with independent-particle optics (44 atoms, 48 k-points, 175 bands, k·p interpolation between the k-points): 44 s on 16 vCPUs (AMD EPYC).", "r²SCAN+rVV10 single point with independent-particle optics (44 atoms, 48 k-points, 1 k-point for the optics, 65 empty bands): 26 s on 16 vCPUs (AMD EPYC).", "Together these used 28 vCPU-minutes."]}}